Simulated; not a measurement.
{"material": "amorphous Si₅₀Ca₃₉Mg₁₁ oxide", "family": "silicate glasses and oxynitrides", "design": {"base": "Si", "second": "Mg", "second_percent": 11, "third": "Ca", "third_percent": 39, "fourth": null, "fourth_percent": 0, "nitrogen": 0}, "nominal_atomic_percent": {"Ca": 15.6, "Mg": 4.4, "O": 60.0, "Si": 20.0}, "method": "One cell of this glass, which learned potentials quenched from the melt and DFT then relaxed. One cell's values scatter about the glass's. Springs kept the hot anions from pairing. So fast a quench leaves more disorder than a real glass has, and the composition may really crystallise or unmix. VASP then calculated the cells in r²SCAN+rVV10 at one k-point, without spin. A cell counts as relaxed if no force is over 0.15 eV/Å. A learned potential proposes how the ions follow a strain or a field, and directions in which it slides are pinned. That can leave one cell's modulus a fifth too high. The moduli are Voigt's averages, an upper bound. Neighbours are counted within 1.32 times the cation's usual distance to its three nearest anions, and their means are over the cations. The mean bond length averages each kind of bond's median. The formation energy is from the elements' crystals and molecules, whose runs had their own cutoff and k-meshes, with no correction. The electrons' responses are plain r²SCAN's. The spectrum is of independent electrons on a finer mesh, with the empty bands raised by HSE06's shift. Tauc's line is fitted where α is 30,000 to 200,000 per cm, and no gap is given where it ends well below the cells' lowest transitions. The index is at 633 nm, from ε∞ in a finite field, with that spectrum's dispersion.", "check_against_measurements": {"summary": "Against measurements on dense films and bulk glasses of oxides and oxynitrides, this method's mean error, and its root-mean-square error in a change, were: density 1% low and 5% (45 cases); Young's modulus 18% low and 21% (29 cases); index 1% high and 3% (34 cases); dielectric constant κ 3% low and 37% (76 cases); Tauc gap 13% low and 23% (31 cases, and 1 with no value). Over amorphous materials of all sorts, they were 1% high and 2% for 50 bond lengths, and 1% high and 13% for 53 coordination numbers. No formation energy or thermal conductivity was compared.", "properties": {"density": {"bar": "met", "least_change_taken_as_resolved": "12%"}, "Young's modulus": {"bar": "missed, with an error in a change of 21% (23% among films), against a bar of 11% and 64% for predicting no change", "least_change_taken_as_resolved": "26%"}, "refractive index": {"bar": "missed, with an error in a change of 4.1% among films, against a bar of 3.5% and 19% for predicting no change", "least_change_taken_as_resolved": "7%"}, "dielectric constant κ": {"bar": "missed, with an error in a change of 37% (45% among films), against a bar of 15% and 90% for predicting no change", "least_change_taken_as_resolved": "45%"}, "Tauc gap": {"bar": "missed, with an error in a change of 23%, against a bar of 9% and 39% for predicting no change", "least_change_taken_as_resolved": "26%"}, "mean bond length": {"bar": "missed, with an error in a change of 2.7% among films, against a bar of 2% and 22% for predicting no change", "least_change_taken_as_resolved": "4%"}, "mean coordination number": {"bar": "missed, with an error in a change of 13% (15% among films), against a bar of 10% and 69% for predicting no change", "least_change_taken_as_resolved": "17%"}}}, "atoms_in_the_cell": {"Ca": 16, "Mg": 4, "O": 60, "Si": 20}, "density_g_per_cm3": 2.903, "youngs_modulus_gpa": 80.449, "mean_coordination": 5.2, "mean_bond_length_angstrom": 2.091, "formation_energy_ev_per_atom": -3.185, "static_dielectric_constant": 8.825, "refractive_index": 1.649, "tauc_gap_ev": 6.406, "bulk_modulus_gpa": 66.848, "shear_modulus_gpa": 30.956, "electronic_dielectric_constant": 2.677, "hse06_gap_between_levels_at_gamma_ev": 5.708, "failures": [], "structure_from_the_learned_potential": {"cubic_cell_side_angstrom": 10.929, "positions_angstrom": {"Ca": [[9.891, 9.877, 10.415], [3.217, 3.374, 0.882], [2.853, 9.607, 9.24], [9.977, 4.336, 7.627], [4.07, 9.963, 1.777], [8.422, 10.396, 5.871], [8.122, 3.677, 3.911], [3.407, 0.506, 6.379], [2.081, 4.258, 5.609], [5.464, 0.972, 8.955], [7.119, 0.987, 1.097], [6.22, 4.332, 0.193], [7.516, 6.473, 6.602], [0.283, 7.813, 7.632], [10.521, 2.711, 0.48], [2.467, 8.261, 3.976]], "Mg": [[1.978, 2.079, 3.22], [5.11, 5.621, 3.621], [7.86, 9.391, 2.845], [6.061, 4.271, 8.092]], "O": [[10.654, 3.232, 5.765], [10.648, 0.459, 6.061], [2.461, 0.936, 1.715], [5.525, 5.615, 6.829], [3.746, 10.154, 4.199], [1.704, 10.019, 7.307], [4.627, 5.437, 1.436], [8.912, 2.094, 2.23], [9.028, 10.707, 3.576], [5.932, 3.839, 3.849], [6.964, 8.562, 7.145], [10.744, 0.321, 1.57], [3.475, 7.542, 0.092], [8.174, 1.533, 7.914], [2.189, 3.554, 8.043], [3.458, 3.304, 3.34], [3.119, 5.935, 7.622], [1.82, 9.399, 2.093], [6.095, 10.373, 2.882], [10.151, 9.878, 8.116], [7.928, 9.637, 0.926], [9.396, 6.107, 4.734], [4.269, 7.69, 2.658], [8.152, 8.484, 4.586], [8.652, 7.239, 2.407], [4.413, 8.011, 6.354], [0.937, 5.703, 3.811], [5.999, 7.686, 0.709], [0.074, 1.577, 3.736], [3.606, 5.952, 5.005], [7.648, 8.285, 9.73], [4.716, 10.054, 7.85], [1.267, 3.711, 2.037], [0.633, 1.383, 8.232], [7.84, 1.78, 5.331], [5.024, 1.418, 4.286], [5.304, 2.365, 1.699], [5.661, 10.154, 10.696], [2.271, 5.336, 10.063], [7.674, 4.862, 1.707], [6.904, 6.206, 4.266], [1.925, 1.9, 5.327], [8.975, 0.957, 10.429], [1.618, 2.597, 10.397], [1.232, 7.75, 9.725], [9.377, 3.372, 9.557], [0.464, 5.743, 6.431], [7.016, 5.639, 9.318], [7.826, 4.007, 6.873], [1.307, 10.445, 10.622], [10.144, 5.108, 1.875], [6.888, 2.416, 10.052], [9.065, 6.463, 10.861], [5.828, 2.398, 7.218], [4.465, 4.168, 9.35], [5.919, 10.259, 5.604], [0.465, 7.972, 5.155], [9.215, 6.653, 8.229], [1.437, 6.37, 1.296], [3.222, 1.16, 8.71]], "Si": [[6.764, 8.965, 0.006], [8.395, 2.098, 9.458], [3.087, 4.755, 8.775], [9.817, 0.897, 2.818], [1.378, 10.71, 1.278], [8.225, 7.028, 3.979], [4.966, 2.72, 3.275], [2.003, 6.808, 10.744], [0.289, 1.82, 5.357], [4.213, 6.387, 6.436], [8.803, 5.917, 1.419], [4.587, 7.032, 1.236], [7.378, 2.429, 6.707], [1.936, 2.099, 8.931], [0.335, 10.859, 7.513], [0.78, 5.217, 2.246], [0.067, 6.443, 5.037], [5.546, 9.143, 6.815], [8.19, 6.725, 9.49], [5.247, 10.741, 4.202]]}}, "structure_relaxed_by_dft": {"cubic_cell_side_angstrom": 10.893, "positions_angstrom": {"Ca": [[9.87, 9.826, 10.373], [3.2, 3.348, 0.88], [2.864, 9.569, 9.204], [9.957, 4.322, 7.594], [4.065, 9.937, 1.77], [8.411, 10.358, 5.867], [8.119, 3.665, 3.902], [3.439, 0.535, 6.361], [2.093, 4.241, 5.581], [5.435, 0.979, 8.947], [7.096, 0.986, 1.098], [6.184, 4.306, 0.187], [7.489, 6.427, 6.592], [0.283, 7.782, 7.613], [10.48, 2.695, 0.47], [2.448, 8.256, 3.968]], "Mg": [[1.991, 2.067, 3.217], [5.08, 5.601, 3.614], [7.854, 9.356, 2.839], [6.04, 4.236, 8.07]], "O": [[10.596, 3.229, 5.723], [10.613, 0.451, 6.027], [2.476, 0.946, 1.7], [5.498, 5.585, 6.817], [3.737, 10.126, 4.183], [1.715, 9.989, 7.274], [4.594, 5.41, 1.422], [8.873, 2.084, 2.218], [9.028, 10.658, 3.57], [5.936, 3.83, 3.841], [6.957, 8.518, 7.135], [10.716, 0.336, 1.54], [3.454, 7.526, 0.087], [8.137, 1.504, 7.867], [2.169, 3.548, 8.007], [3.448, 3.317, 3.346], [3.101, 5.939, 7.615], [1.815, 9.376, 2.074], [6.092, 10.341, 2.875], [10.11, 9.839, 8.078], [7.917, 9.605, 0.924], [9.358, 6.079, 4.733], [4.249, 7.666, 2.655], [8.119, 8.462, 4.589], [8.615, 7.224, 2.408], [4.399, 7.996, 6.34], [0.936, 5.665, 3.812], [5.982, 7.657, 0.705], [0.09, 1.574, 3.709], [3.583, 5.941, 4.991], [7.629, 8.26, 9.692], [4.718, 10.027, 7.843], [1.256, 3.685, 2.024], [0.617, 1.38, 8.195], [7.81, 1.758, 5.283], [5.003, 1.421, 4.284], [5.281, 2.349, 1.694], [5.644, 10.13, 10.666], [2.246, 5.322, 10.039], [7.62, 4.856, 1.697], [6.862, 6.193, 4.264], [1.923, 1.895, 5.32], [8.945, 0.939, 10.385], [1.602, 2.596, 10.362], [1.193, 7.741, 9.709], [9.36, 3.352, 9.506], [0.486, 5.724, 6.419], [6.993, 5.613, 9.287], [7.793, 3.977, 6.853], [1.319, 10.43, 10.559], [10.091, 5.084, 1.898], [6.87, 2.419, 10.0], [9.046, 6.45, 10.829], [5.784, 2.369, 7.174], [4.441, 4.139, 9.322], [5.905, 10.232, 5.599], [0.448, 7.956, 5.133], [9.196, 6.62, 8.196], [1.415, 6.358, 1.308], [3.208, 1.16, 8.68]], "Si": [[6.748, 8.939, 0.006], [8.374, 2.079, 9.408], [3.063, 4.745, 8.753], [9.794, 0.893, 2.801], [1.385, 10.691, 1.252], [8.188, 7.007, 3.983], [4.956, 2.721, 3.271], [1.977, 6.795, 10.719], [0.285, 1.816, 5.331], [4.193, 6.374, 6.422], [8.764, 5.901, 1.42], [4.565, 7.009, 1.23], [7.338, 2.402, 6.661], [1.918, 2.096, 8.896], [0.337, 10.817, 7.476], [0.769, 5.189, 2.247], [0.068, 6.418, 5.028], [5.542, 9.111, 6.806], [8.17, 6.701, 9.457], [5.241, 10.711, 4.193]]}}, "run_times": ["melt and quench on the learned potential PET-MAD-S 1.6 (with VASP's single points, to correct its pressure), 6 runs (100 atoms): 6,251 to 7,120 s each on 4 vCPUs (AMD EPYC).", "r²SCAN+rVV10 relaxation in VASP, 6 runs (100 atoms): 255 to 1,038 s each on 16 vCPUs (AMD EPYC, Intel Xeon).", "r²SCAN response to a field in VASP, 4 runs (100 atoms): 1,024 to 2,214 s each on 16 vCPUs (AMD EPYC, Intel Xeon).", "r²SCAN+rVV10 force constants in VASP, 4 runs (100 atoms): 501 to 854 s each on 16 vCPUs (AMD EPYC, Intel Xeon).", "r²SCAN+rVV10 elastic constants in VASP, 6 runs (100 atoms): 884 to 1,350 s each on 16 vCPUs (AMD EPYC, Intel Xeon).", "HSE06 levels in VASP, 4 runs (100 atoms): 162 to 430 s each on 16 vCPUs (AMD EPYC, Intel Xeon).", "r²SCAN optical spectrum in VASP, 4 runs (100 atoms): 575 to 1,032 s each on 16 vCPUs (AMD EPYC, Intel Xeon)."]}